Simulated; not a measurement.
{"formula": "Ti5VGa2", "space_group": "P-4m2", "property": "Bader charges", "method": {"name": "r²SCAN, with Bader's analysis of the density", "program": "our DFT code", "known_error": "In our tests on over 100 crystals, our DFT code's and VASP's mean charges of an element differed by 0.01 e in the median, and by about 0.3 e at most, in perchlorates, where our DFT code's match a calculation with all the electrons."}, "notes": ["Sites are numbered by element in the order of the structure's list, and are given only where an element's atoms differ by 0.05 e or more.", "A Bader charge is not an oxidation state: in a salt it's usually smaller, and in an alloy it also counts how the atoms share the space.", "Our own script averages the atoms' charges, and gives any maximum of the density on a bond between two like atoms of a non-metal or metalloid to those atoms.", "Electrons between the atoms, as in an electride, count as an atom's unless the density has a maximum there.", "The remaining notes are on the crystal's structure and ground state.", "r²SCAN can give a metal moments that are too large, or that the real one lacks, and can choose the wrong order."], "caution": "The crystal's structure or ground state is in some doubt; see the notes after the results.", "values": {"mean_charges_e": {"Ti": 0.68, "V": -0.04, "Ga": -1.68}, "charges_of_unlike_sites_e": {"Ti1": 0.79, "Ti2": 0.66}, "mean_basin_volumes_Å3": {"Ti": 13.3, "V": 15.9, "Ga": 22.3}}, "structure": {"cell": {"a": 5.029, "c": 5.028}, "sites": [["Ti", "1a", 0, 0, 0], ["Ti", "4k", 0.2485, 0.5, 0.2559], ["V", "1d", 0, 0, 0.5], ["Ga", "2g", 0, 0.5, 0.7502]], "relaxed_in": "r²SCAN", "starting_structure": "a calculated one from the Open Quantum Materials Database"}, "ground_state": {"method": "r²SCAN", "program": "our DFT code", "energy_above_hull_meV_per_atom": 33, "magnetic_order": "antiferromagnetic"}, "notes_on_the_results": {"notes": ["The remaining notes are on the crystal's structure and ground state.", "In its magnetic order, a distortion strains the crystal by up to 0.4%, which is averaged out in the structure that is given."]}, "run_times": {"this_property": ["Our DFT code, r²SCAN single point with Bader charges (16 atoms, 360 k-points, spin-polarised): 2.6 min on 16 vCPUs (AMD EPYC)."]}}